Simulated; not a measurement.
{"formula": "Y6RuTe5", "space_group": "C2/m", "property": "electric field gradients and quadrupole couplings", "method": {"name": "r²SCAN+rVV10", "program": "dft", "known_error": "In our tests on 74 crystals, none a known magnet or with a U, 83 quadrupole couplings lay typically 10% from the measured ones, but small ones can be far off, and in four salts with nearly degenerate d orbitals Fe's Mössbauer splittings were mostly 1.6 to 3 times too large."}, "notes": ["The gradients are for atoms at rest. Vzz is the tensor's principal value of largest size. A coupling is the size of eQVzz/h, for the isotope's tabulated quadrupole moment Q (Stone, IAEA, INDC(NDS)-0833, 2021). A site's number counts its element's sites in the structure's order.", "Spin–orbit coupling is left out, which can move the gradients at and beside Te. In our tests it moved some heavy elements' by next to nothing, and Bi's in Bi₂Se₃ by over half."], "caution": "Some of these results are doubtful; see the notes after them.", "structure": {"cell": {"a": 7.566, "b": 13.062, "c": 7.506, "beta": 109.6}, "sites": [["Y", "4i", 0.2144, 0, 0.7707], ["Y", "8j", 0.2182, 0.1465, 0.2204], ["Ru", "2a", 0, 0, 0], ["Te", "2d", 0, 0.5, 0.5], ["Te", "4g", 0, 0.3358, 0], ["Te", "4h", 0, 0.1789, 0.5]], "relaxed_in": "r²SCAN+rVV10", "starting_structure": "a guess, made by putting other elements into another crystal's structure, and relaxing or resizing it with learned potentials"}, "values": {"sites": {"Y1": {"Vzz_1e21_V_per_m2": -3.06, "asymmetry": 0.27}, "Y2": {"Vzz_1e21_V_per_m2": -3.02, "asymmetry": 0.18}, "Ru": {"Vzz_1e21_V_per_m2": -8.41, "asymmetry": 0.3, "Vzz_axis": "at 58° to its shortest bond (to Y)", "isotope": "101Ru", "quadrupole_coupling_size_MHz": 93.5, "highest_NQR_line_MHz": 27.6}, "Te1": {"Vzz_1e21_V_per_m2": 7.63, "asymmetry": 0.87}, "Te2": {"Vzz_1e21_V_per_m2": -2.42, "asymmetry": 0.37}, "Te3": {"Vzz_1e21_V_per_m2": -4.78, "asymmetry": 0.19}}}, "ground_state": {"method": "r²SCAN+rVV10", "program": "dft", "energy_above_hull_meV_per_atom": 0, "magnetic_order": "antiferromagnetic", "kind_of_order_is_decided_in_this_method": false}, "notes_on_the_results": {"notes": ["By Löwdin's projections, Ru's d orbitals hold 7.48 electrons, and dxy + dx²−y² − (dxz + dyz)/2 − dz² is +0.02, with z along the axis of Vzz. These counts move charge from anions to cations, so they compare only between sites with like neighbours, and to about 0.03 electron. A positive imbalance makes Vzz more positive, but uneven p orbitals, which aren't counted, often outweigh it.", "At Y1, Y2, Te1, Te2 and Te3, a coarser mesh of k-points may change the gradient by up to a quarter, or by 0.04 × 10²¹ V/m² where it is small.", "The gradients are those of the magnetic state, whose order, uneven filling of the orbitals or slight distortion can give a site a gradient or an asymmetry that the structure's symmetry forbids. Where it makes a site's atoms differ, the largest is given. Vzz runs from −3.02 to −2.75 at Y2. An NQR line leaves out the hyperfine field of that order, which would split it.", "Where the asymmetry is near 1, Vzz's sign and axis say little.", "The remaining notes are on the crystal's structure and ground state.", "The magnetic order is undecided, since the lowest states are too close to rank with confidence. DFT often gives a metal weak moments that the real one lacks, so this one's may not be real.", "In its magnetic order, a distortion strains the crystal by up to 0.3%, which is averaged out in the structure that is given."]}, "run_times": {"this_property": ["r²SCAN+rVV10 single point with electric field gradients (24 atoms, 324 k-points, spin-polarised): 3.5 min on 32 vCPUs (AMD EPYC).", "r²SCAN+rVV10 single point with electric field gradients (24 atoms, 144 k-points, spin-polarised): 3.1 min on 16 vCPUs (AMD EPYC).", "r²SCAN+rVV10 single point (24 atoms, 144 k-points, spin-polarised): 4.5 min on 16 vCPUs (AMD EPYC).", "Together these used 3.9 vCPU-hours."]}}